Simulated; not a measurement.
{"material": "amorphous SiO₂/largely crystalline HfO₂ with an oxide layer of 50% Ge and 50% In", "family": "dipole layers between amorphous silica and largely crystalline hafnia", "design": {"dopant": "In", "codopant": "Ge", "share": 50}, "added_cations_1e14_per_cm2": {"Ge": 3.63, "In": 3.63}, "method": "Learned potentials made this structure. NEP89 quenched the two films, and PET-MAD relaxed them, and then, with every mass set to 25 u, melted the middle of the stack at 5000 K, held it at 3200 K for 4.5 ps, cooled it to 1400 K in 9 ps and then to 100 K, and relaxed it. r²SCAN at 500 eV (PAW, Γ point, dipole correction) then relaxed it for up to 12 steps, towards 0.12 eV/Å. Atoms tagged 0 stayed where the potentials put them, and those tagged 2 moved as one body. The undoped stacks' and crystalline oxides' values were calculated beforehand in the DFT code, with the same PAW files. A threshold shift is the vacuum step of a blank, which is the same stack with a layer of HfO₂, less this stack's.", "check_against_measurements": "This method missed its check: for six elements, differences between mean shifts were 0.32 V off, where 0.25 was allowed and predicting no change gives 0.44. That supports a large change's direction, and not its size. The other quantities are unchecked. No measured shift was compared for Ge. No measured shift was compared for In.", "limits": "There is no silicon channel, gate metal or fixed charge, and the layer was put at the interface by hand. The potentials have no explicit long-range electrostatics. PET-MAD's energies favour large dipoles more than r²SCAN's do, so it probably exaggerates differences between layers. The slab's free faces can set its gap. The melt's height is fixed by an assumed volume for each oxide, which the added thickness mostly repeats.", "note": "This is one small glass. Its step scatters from glass to glass by 0.6 to 1.2 V, depending on the layer, so only the mean of many is a prediction. A state's shares are as the DFT code divides it among the atoms, and another division would give other shares.", "zero_of_the_shifts": "The blank only adds HfO₂ to HfO₂, which should shift nothing, yet its vacuum step lies 0.26 ± 0.05 V from that of the stack with no layer, for an unknown cause. So the zero of these shifts is unsure by about that much, and those from the blank were mostly more negative than the measured ones. This layer's mean shift is negative from the blank and positive from the stack with no layer, so the calculation doesn't show which way it moves a threshold.", "threshold_shift_of_all_cells_V": {"mean": -0.031, "standard_error": 0.067, "cells": 126, "mean_from_the_stack_with_no_layer": 0.234}, "r2SCAN": {"vacuum_step_hafnia_less_silica_eV": -0.678, "slab_gap_eV": 2.652, "highest_filled_state_shares": {"Si": 0.0, "O": 0.95, "Hf": 0.05, "Ge": 0.0, "In": 0.0}, "lowest_empty_state_shares": {"Si": 0.01, "O": 0.53, "Hf": 0.03, "Ge": 0.05, "In": 0.38}, "threshold_shift_V": -1.239, "largest_force_left_eV_per_angstrom": 0.101, "dopants": {"Ge": {"effective_coordination_number": 3.92, "oxygen_bond_angstrom": 1.764, "share_of_its_oxygens_on_Si": 0.08, "share_of_its_oxygens_on_Hf": 0.42}, "In": {"effective_coordination_number": 4.52, "oxygen_bond_angstrom": 2.123, "share_of_its_oxygens_on_Si": 0.24, "share_of_its_oxygens_on_Hf": 0.65}}, "Si_O_Si_bridges": 46, "oxygens_on_one_Si": 4, "O_O_bonds": 0}, "structure_from_the_learned_potentials": {"cell_angstrom": [10.5, 10.5, 29.0], "elements": "Si Si O O Si O Si O O O O O Si O O O Si O O O O Si O O Si O O O O O Si O O O O O O Si O O Si O O O Si O O O O O O Si O Si O O O Si O Si Si O Si Si Si Si Si O Si O Si O O O O Hf O Hf O O Hf O O Hf Hf Hf O Hf Hf O Hf O O O O O O O O Hf Hf O O O Hf Hf O Hf O O O O O Hf O O Hf Hf O O O Hf O O O O O Hf O O O Hf Hf O O O O Hf Hf Hf O O O O Ge O Ge O In O In O O O O O Ge O In O O Ge O O In O", "tags": "1110110010101001010011110011100110001110111001110010000001111010000001102221222211111211211112222121222122122211211222111121112111222122112121211111111111111111111111", "positions_angstrom": [[8.96, 8.65, 11.236], [0.45, 3.721, 11.172], [9.314, 7.659, 10.004], [8.092, 8.083, 7.708], [0.271, 3.017, 8.945], [9.158, 8.046, 15.321], [3.524, 4.917, 7.733], [3.116, 3.634, 6.789], [1.663, 9.971, 10.216], [4.098, 6.416, 5.241], [4.32, 3.143, 11.4], [0.769, 2.7, 5.812], [1.12, 10.18, 11.76], [2.774, 8.664, 6.211], [2.64, 6.227, 7.374], [7.735, 1.61, 9.641], [5.498, 5.743, 5.874], [0.405, 4.497, 9.711], [1.29, 6.825, 5.286], [4.812, 10.078, 5.805], [3.888, 8.46, 10.321], [4.438, 4.486, 10.483], [9.699, 3.535, 12.232], [3.798, 0.529, 10.813], [6.309, 0.128, 6.0], [5.06, 5.32, 7.38], [5.747, 7.704, 12.216], [4.226, 5.897, 11.258], [3.38, 4.479, 9.266], [6.863, 2.955, 7.443], [2.055, 2.389, 6.768], [5.207, 1.926, 9.267], [2.228, 9.567, 12.756], [10.346, 6.828, 7.627], [1.585, 2.335, 8.326], [8.13, 5.674, 8.721], [0.726, 1.118, 12.422], [7.639, 0.821, 11.061], [6.158, 1.19, 11.689], [6.619, 6.899, 5.817], [9.895, 1.965, 12.828], [0.129, 2.255, 10.354], [7.861, 9.753, 10.743], [3.594, 10.123, 8.24], [2.75, 7.057, 5.98], [5.953, 4.426, 9.85], [6.003, 7.036, 9.684], [7.014, 6.19, 14.061], [6.418, 1.572, 5.24], [9.166, 7.465, 5.386], [8.581, 1.191, 12.31], [3.431, 10.082, 6.634], [10.021, 4.987, 5.875], [7.791, 7.989, 6.1], [2.642, 0.963, 6.27], [6.151, 4.342, 5.266], [6.517, 0.387, 7.584], [4.904, 7.344, 10.862], [10.272, 9.33, 11.792], [3.238, 9.875, 9.823], [4.851, 1.713, 10.836], [9.66, 3.036, 7.795], [6.944, 5.698, 9.856], [9.029, 7.041, 8.547], [10.364, 6.546, 6.016], [6.956, 3.012, 5.81], [6.589, 1.735, 8.47], [8.534, 3.008, 5.413], [9.867, 3.431, 6.221], [1.63, 4.098, 12.164], [7.113, 6.861, 12.58], [7.341, 9.453, 5.547], [5.99, 7.435, 23.754], [8.382, 9.184, 21.746], [3.182, 0.434, 23.701], [8.639, 2.834, 15.779], [5.66, 2.184, 21.943], [9.799, 0.43, 22.232], [5.989, 0.435, 23.754], [3.132, 9.185, 21.744], [8.299, 9.217, 19.639], [8.105, 2.621, 17.791], [7.25, 4.673, 16.479], [3.177, 2.233, 19.488], [3.402, 5.687, 19.543], [7.133, 9.184, 23.331], [8.121, 0.85, 15.256], [5.026, 0.243, 17.878], [4.548, 7.434, 22.227], [1.453, 7.264, 16.655], [2.903, 8.967, 19.644], [2.611, 4.391, 18.086], [8.348, 7.881, 12.515], [5.66, 5.684, 21.942], [3.132, 2.185, 21.745], [0.74, 0.431, 23.757], [3.132, 5.687, 21.745], [3.902, 0.344, 19.92], [8.43, 3.935, 23.706], [8.608, 5.732, 19.643], [1.885, 5.681, 23.332], [5.989, 3.935, 23.756], [0.41, 9.183, 21.944], [10.489, 2.023, 17.021], [7.134, 5.683, 23.332], [1.885, 2.182, 23.332], [1.684, 0.385, 15.241], [7.134, 2.183, 23.332], [0.74, 3.932, 23.76], [3.18, 3.934, 23.7], [4.116, 8.899, 17.997], [9.719, 7.57, 20.077], [8.381, 2.185, 21.748], [0.359, 7.833, 18.184], [6.541, 9.751, 18.774], [3.181, 7.434, 23.703], [9.797, 7.432, 22.232], [4.548, 3.935, 22.228], [2.024, 3.334, 15.562], [4.401, 7.432, 20.106], [9.391, 6.233, 17.801], [8.525, 6.36, 15.959], [0.409, 5.682, 21.945], [5.895, 10.404, 16.17], [3.008, 1.444, 17.458], [1.915, 7.064, 19.387], [0.409, 2.182, 21.947], [6.271, 3.772, 18.05], [5.263, 2.116, 18.546], [3.627, 5.765, 15.492], [0.741, 7.432, 23.757], [1.886, 9.181, 23.331], [9.797, 3.932, 22.233], [7.024, 4.607, 19.568], [8.43, 7.434, 23.707], [8.431, 0.433, 23.705], [3.354, 8.533, 14.953], [5.742, 7.588, 18.304], [4.549, 0.436, 22.229], [9.83, 2.199, 19.073], [5.66, 9.185, 21.941], [9.369, 0.483, 20.03], [8.381, 5.686, 21.747], [9.536, 4.697, 15.253], [3.22, 4.322, 16.471], [1.395, 6.39, 13.974], [1.615, 1.698, 16.382], [4.964, 5.719, 18.17], [7.981, 9.489, 16.178], [6.935, 3.008, 14.462], [6.139, 1.102, 14.445], [4.135, 3.906, 20.159], [6.876, 7.545, 16.69], [1.262, 2.218, 19.416], [9.687, 3.995, 20.02], [4.23, 0.712, 13.907], [2.356, 7.107, 15.188], [7.432, 5.75, 11.422], [0.725, 4.443, 14.031], [4.791, 3.568, 16.271], [9.219, 9.148, 17.885], [2.946, 10.106, 14.255], [7.244, 7.371, 19.581], [1.284, 9.506, 18.768], [5.833, 4.74, 14.895], [10.119, 2.357, 14.369]]}, "structure_after_r2SCAN": {"cell_angstrom": [10.5, 10.5, 29.0], "elements": "Si Si O O Si O Si O O O O O Si O O O Si O O O O Si O O Si O O O O O Si O O O O O O Si O O Si O O O Si O O O O O O Si O Si O O O Si O Si Si O Si Si Si Si Si O Si O Si O O O O Hf O Hf O O Hf O O Hf Hf Hf O Hf Hf O Hf O O O O O O O O Hf Hf O O O Hf Hf O Hf O O O O O Hf O O Hf Hf O O O Hf O O O O O Hf O O O Hf Hf O O O O Hf Hf Hf O O O O Ge O Ge O In O In O O O O O Ge O In O O Ge O O In O", "tags": "1110110010101001010011110011100110001110111001110010000001111010000001102221222211111211211112222121222122122211211222111121112111222122112121211111111111111111111111", "positions_angstrom": [[8.975, 8.64, 11.238], [0.487, 3.679, 11.176], [9.324, 7.654, 10.001], [8.092, 8.083, 7.708], [0.27, 3.01, 8.948], [9.222, 8.024, 15.292], [3.524, 4.917, 7.733], [3.116, 3.634, 6.789], [1.67, 9.942, 10.225], [4.098, 6.416, 5.241], [4.341, 3.121, 11.394], [0.769, 2.7, 5.812], [1.14, 10.138, 11.777], [2.774, 8.664, 6.211], [2.64, 6.227, 7.374], [7.742, 1.613, 9.632], [5.498, 5.743, 5.874], [0.428, 4.476, 9.726], [1.29, 6.825, 5.286], [4.812, 10.078, 5.805], [3.892, 8.436, 10.303], [4.446, 4.462, 10.475], [9.75, 3.508, 12.251], [3.809, 0.506, 10.808], [6.309, 0.128, 6.0], [5.06, 5.32, 7.38], [5.746, 7.677, 12.206], [4.227, 5.873, 11.245], [3.388, 4.463, 9.26], [6.863, 2.955, 7.443], [2.055, 2.389, 6.768], [5.204, 1.915, 9.259], [2.254, 9.532, 12.764], [10.346, 6.828, 7.627], [1.585, 2.335, 8.326], [8.13, 5.674, 8.721], [0.743, 1.087, 12.41], [7.656, 0.821, 11.052], [6.169, 1.163, 11.664], [6.619, 6.899, 5.817], [9.921, 1.932, 12.839], [0.117, 2.229, 10.342], [7.905, 9.76, 10.733], [3.594, 10.123, 8.24], [2.75, 7.057, 5.98], [5.962, 4.41, 9.845], [6.003, 7.018, 9.678], [7.045, 6.181, 14.053], [6.418, 1.572, 5.24], [9.166, 7.465, 5.386], [8.59, 1.197, 12.309], [3.431, 10.082, 6.634], [10.021, 4.987, 5.875], [7.791, 7.989, 6.1], [2.642, 0.963, 6.27], [6.151, 4.342, 5.266], [6.517, 0.387, 7.584], [4.902, 7.322, 10.856], [10.296, 9.282, 11.815], [3.242, 9.854, 9.822], [4.86, 1.69, 10.83], [9.66, 3.036, 7.795], [6.946, 5.686, 9.856], [9.029, 7.041, 8.547], [10.364, 6.546, 6.016], [6.956, 3.012, 5.81], [6.589, 1.735, 8.47], [8.534, 3.008, 5.413], [9.867, 3.431, 6.221], [1.692, 4.013, 12.15], [7.119, 6.848, 12.578], [7.341, 9.453, 5.547], [6.051, 7.494, 23.751], [8.443, 9.243, 21.744], [3.243, 0.493, 23.698], [8.687, 2.82, 15.787], [5.722, 2.244, 21.94], [9.86, 0.49, 22.229], [6.05, 0.494, 23.751], [3.194, 9.245, 21.741], [8.374, 9.259, 19.637], [8.171, 2.671, 17.793], [7.276, 4.703, 16.473], [3.248, 2.288, 19.496], [3.468, 5.732, 19.534], [7.194, 9.243, 23.328], [8.159, 0.851, 15.261], [5.092, 0.278, 17.908], [4.609, 7.494, 22.224], [1.516, 7.229, 16.639], [2.962, 9.008, 19.632], [2.694, 4.375, 18.106], [8.335, 7.886, 12.509], [5.722, 5.743, 21.939], [3.193, 2.245, 21.742], [0.801, 0.49, 23.754], [3.193, 5.747, 21.742], [3.961, 0.382, 19.917], [8.491, 3.995, 23.703], [8.683, 5.778, 19.642], [1.946, 5.741, 23.329], [6.05, 3.995, 23.753], [0.471, 9.242, 21.941], [10.545, 1.978, 17.035], [7.196, 5.743, 23.329], [1.946, 2.241, 23.329], [1.744, 0.323, 15.267], [7.195, 2.243, 23.329], [0.801, 3.992, 23.757], [3.242, 3.993, 23.697], [4.18, 8.941, 18.0], [9.796, 7.621, 20.064], [8.443, 2.245, 21.745], [0.43, 7.861, 18.163], [6.612, 9.792, 18.796], [3.243, 7.494, 23.7], [9.858, 7.491, 22.229], [4.61, 3.995, 22.225], [2.069, 3.277, 15.581], [4.462, 7.476, 20.097], [9.46, 6.258, 17.788], [8.588, 6.344, 15.948], [0.471, 5.742, 21.942], [5.947, 10.393, 16.196], [3.077, 1.435, 17.468], [1.975, 7.099, 19.368], [0.47, 2.242, 21.944], [6.327, 3.811, 18.065], [5.327, 2.158, 18.566], [3.662, 5.695, 15.477], [0.802, 7.491, 23.754], [1.947, 9.24, 23.328], [9.859, 3.991, 22.23], [7.095, 4.671, 19.555], [8.492, 7.494, 23.704], [8.492, 0.492, 23.702], [3.412, 8.461, 14.922], [5.816, 7.632, 18.305], [4.61, 0.495, 22.226], [9.905, 2.238, 19.085], [5.721, 9.244, 21.938], [9.447, 0.519, 20.026], [8.443, 5.746, 21.744], [9.597, 4.664, 15.264], [3.268, 4.263, 16.48], [1.438, 6.32, 13.961], [1.671, 1.641, 16.409], [5.025, 5.768, 18.155], [8.051, 9.475, 16.162], [6.968, 3.006, 14.475], [6.159, 1.113, 14.504], [4.217, 3.965, 20.159], [6.948, 7.56, 16.69], [1.333, 2.25, 19.409], [9.763, 4.047, 20.013], [4.291, 0.63, 13.906], [2.406, 7.043, 15.171], [7.445, 5.744, 11.416], [0.786, 4.368, 14.037], [4.846, 3.528, 16.295], [9.276, 9.164, 17.872], [2.993, 10.046, 14.263], [7.319, 7.413, 19.571], [1.367, 9.535, 18.704], [5.855, 4.738, 14.909], [10.165, 2.312, 14.379]]}, "run_times": ["melt and quench of 2 cells with the learned potential PET-MAD, 64 runs (166 atoms): 2,093 to 8,731 s each on 4 vCPUs (AMD EPYC, Intel Xeon).", "r²SCAN relaxation, 128 runs (166 atoms): 123 to 1,197 s each on 16 vCPUs (AMD EPYC, Intel Xeon).", "HSE06 single point, 4 runs (166 atoms): 577 to 977 s each on 16 vCPUs (AMD EPYC, Intel Xeon)."]}